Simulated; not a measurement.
{"formula": "Ir5Zn2GeB2", "space_group": "P4/mbm", "property": "optical response and colour of a metal", "method": {"name": "r²SCAN", "program": "dft", "known_error": "In our tests on 21 metals, its reflectance near 633 nm missed the measured one by 4 percentage points in the median, but by 19 to 28 in copper, TiN and AuAl₂, and in an earlier test by 38 in VN."}, "notes": ["The spectrum is that of independent particles, without local fields or spin–orbit coupling. The free electrons' damping isn't calculated, but taken as 0.1 eV. The transitions between bands are smeared by 0.1 eV, and their lifetimes, which would smooth peaks and dips, are left out.", "A reflectance is a flat surface's at normal incidence, and the colour is that of its mirror reflection in daylight. They and ε are means over polarisations. The film is free-standing and has that mean ε, and the sunlight is AM1.5G. The sphere is far smaller than the wavelength, and a value for a range is a mean over photon energy.", "The lowest plasmon is taken as the first energy at which ε₁ rises through zero with an ε₂ under 2, or under 5 if that zero is sharp. The strongest peak of energy loss can lie far higher. Over 8 eV ε₁ often grazes zero, so the plasmon can be many eV wide, and another zero could have counted. Its energy hasn't been tested against measurement."], "structure": {"cell": {"a": 9.382, "c": 2.883}, "sites": [["Ir", "2c", 0, 0.5, 0.5], ["Ir", "8j", 0.0794, 0.2095, 0.5], ["Zn", "4g", 0.1742, 0.6742, 0], ["Ge", "2a", 0, 0, 0], ["B", "4g", 0.3738, 0.8738, 0]], "relaxed_in": "r²SCAN", "starting_structure": "a calculated one from the Alexandria database"}, "values": {"unscreened_plasma_energy_of_free_electrons_eV": 3.69, "least_unscreened_plasma_energy_over_polarisations_eV": 3.01, "polarisation_of_plasmon_and_onset": "along c", "lowest_plasmon_eV": 23.56, "interband_onset_eV": null, "reflectance_percent": {"450 nm": 46, "550 nm": 48, "633 nm": 48, "650 nm": 48}, "permittivity_at_633_nm": {"ε1": 9.0, "ε2": 19}, "interband_ε2": {"0.5 eV": 38, "0.75 eV": 29, "1 eV": 25, "1.25 eV": 19, "1.5 eV": 17, "2 eV": 19, "3 eV": 14, "5 eV": 10}, "colour_CIELAB": {"L*": 75, "a*": 0, "b*": 3, "C*": 3}, "sunlight_absorbed_by_an_opaque_piece_percent": 49, "daylight_through_a_10_nm_film_percent": 24, "width_of_hyperbolic_range_eV": 0.0, "absorption_of_a_small_sphere_in_water_um2_per_um3": {"400 to 700 nm": 12, "700 to 1350 nm": 6.2}, "mean_interband_ε2_from_800_to_2500_nm": 25}, "ground_state": {"method": "r²SCAN", "program": "dft", "energy_above_hull_meV_per_atom": 37, "magnetic_order": "none"}, "notes_on_the_results": {"notes": ["The free electrons' plasma energy is 3.69 eV (3.0 across c and 4.8 along c). The plasmon is given for light polarised along c, where the crystal conducts best. That polarisation's ε₁ first rises through zero at 1.14 eV, but with an ε₂ of 9.2 that is too damped to count as a plasmon. The lowest zero that is sharp, or has little loss, is the plasmon at 23.56 eV.", "Up to 8 eV, the mean ε₂ of the transitions between bands has a local peak of 10 at 7.4 eV. For light polarised along c, the ε₂ of the transitions between bands is already over 1 at 0.3 eV, the lowest energy that is looked at, so no onset is given. A clear window, in which it stays under 1 just above the plasmon, is looked for only where the plasmon lies under 5 eV.", "At 633 nm, depending on the polarisation, it reflects 49% across c and 45% along c, a contrast of 4 points.", "The absorption of a small sphere of it in water has no strong, clear peak between 0.5 and 5 eV, but rises to 43 μm² per μm³ by 5 eV. The sphere's plasmon needs ε₁ near −3.5 and a small ε₂.", "From 0.54 eV to 1.14 eV, ε₁ is negative for one polarisation and positive for another, and that is the widest of several such stretches. But to count as hyperbolic it has to be larger in size than ε₂ in both, and no such range is 0.05 eV wide. Within that stretch it comes nearest at 0.80 eV, where ε is 8.9 + 42i across c and −25 + 12i along c."]}, "run_times": {"this_property": ["r²SCAN single point with independent-particle optics (20 atoms, 256 k-points, 261 bands, k·p interpolation between the k-points): 9.8 min on 4 vCPUs (Intel Xeon)."]}}